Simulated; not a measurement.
{"formula": "Nb", "space_group": "Fddd", "property": "electric field gradients and quadrupole couplings", "method": {"name": "r²SCAN", "program": "dft", "known_error": "In our tests on 74 crystals, 83 quadrupole couplings of various elements lay typically 10% from the measured ones, and within 25% four times in five, though small ones can be far off."}, "notes": ["The gradients are for atoms at rest. Vzz is the tensor's principal value of largest size. A coupling is the size of eQVzz/h, for the isotope's tabulated quadrupole moment Q (Stone, IAEA, INDC(NDS)-0833, 2021)."], "caution": "Some of these results are doubtful; see the notes after them.", "structure": {"origin_choice": 2, "cell": {"a": 2.743, "b": 5.41, "c": 9.892}, "sites": [["Nb", "8a", 0.125, 0.125, 0.125]], "relaxed_in": "r²SCAN", "starting_structure": "a calculated one from the Alexandria database"}, "values": {"sites": {"Nb": {"Vzz_1e21_V_per_m2": -4.63, "asymmetry": 0.93, "Vzz_axis": "along b", "isotope": "93Nb", "quadrupole_coupling_size_MHz": 35.8, "highest_NQR_line_MHz": 5.53}}}, "ground_state": {"method": "r²SCAN", "program": "dft", "energy_above_hull_meV_per_atom": 142, "magnetic_order": "none"}, "notes_on_the_results": {"notes": ["By Löwdin's projections, Nb's d orbitals hold 4.33 electrons, and dxy + dx²−y² − (dxz + dyz)/2 − dz² is +0.05, with z along the axis of Vzz. These counts move charge from anions to cations, so they compare only between sites with like neighbours, and to about 0.03 electron. A positive imbalance makes Vzz more positive, but uneven p orbitals, which aren't counted, often outweigh it.", "Where the asymmetry is near 1, Vzz's sign and axis say little.", "The remaining notes are on the crystal's structure and ground state.", "Another structure of this formula, a measured one (COD 9008546) in space group Im-3m, lies 142 meV per atom below the crystal."]}, "run_times": {"this_property": ["r²SCAN single point with electric field gradients (2 atoms, 32,928 k-points): 12 s on 16 vCPUs (AMD EPYC).", "r²SCAN single point with electric field gradients (2 atoms, 10,800 k-points): 17 s on 4 vCPUs (AMD EPYC).", "r²SCAN single point (2 atoms, 6,144 k-points): 15 s on 4 vCPUs (AMD EPYC).", "Together these used 5.3 vCPU-minutes."]}}